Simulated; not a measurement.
{"formula": "MoS2", "space_group": "P6_3/mmc", "property": "point defect", "of": {"defect": "Br on S's site"}, "method": {"name": "DD-RSH-CAM supercell at one k-point, with the atoms relaxed from where r²SCAN+rVV10 left them after a search in PBEsol, and corrected for its size, with r²SCAN+rVV10's changes of energy in a larger supercell of 114 atoms", "program": "VASP 6.6.1, with our DFT code for the band gap and the permittivities, and pydefect 0.10.1 for the correction", "known_error": "Seventeen donors' levels were 0.19 eV from measured ones on average, but the six deeper than 0.1 eV were 0.4 off and the worst 1.7; those tests had no larger supercell and no relaxation in the hybrid. This method failed a later check on impurities of many sorts, though it would have passed without the cases in Ge. It missed 6 of 24 measured levels, and we allowed at most a fifth. With each missed one put at a band edge, it was off by 19% of the gap on average, and a guess of mid-gap by 28%. That leaves out 82 more, which it hadn't settled or hadn't been run for. Of the 17 in hosts other than Ge it missed 3, and was off by 14%, against that guess's 25%."}, "notes": ["Charges from +1 to −1 were calculated, in a supercell of 54 atoms whose images lie 9.5 Å apart. There, at one mean-value k-point, away from Γ, VASP relaxed nine defect structures with PBEsol, and then, with r²SCAN+rVV10, the best at each charge that the defect held. A relaxation stops, often at its first step in the second functional, once it is predicted to gain under 4 meV more in the first or 8 meV in the second, and that gain is counted. One that runs out of steps may have up to 50 meV left. The size correction (after Kumagai and Oba) uses a static permittivity of 5.8 to 14.8 by axis.", "Each charge's spin was chosen at a k-point that splits degenerate levels, and in PBEsol unless another came close there, so a higher one may be the true one. Only the nearest neighbours are listed, so longer bonds may be left out."], "caution": "Some of these results are doubtful; see the notes after them.", "structure": {"cell": {"a": 3.173, "c": 12.435}, "sites": [["Mo", "2c", "1/3", "2/3", 0.25], ["S", "4f", "1/3", "2/3", 0.6249]], "relaxed_in": "r²SCAN+rVV10", "starting_structure": "a measured one from the Crystallography Open Database"}, "values": {"host_band_gap_eV": 1.47, "stable_charges": [1, 0, -1], "transition_levels": [{"charges": "+1/0", "above_valence_band_eV": 0.88, "below_conduction_band_eV": 0.6}, {"charges": "0/-1", "above_valence_band_eV": 1.41, "below_conduction_band_eV": 0.06}], "capture_of_a_carrier": {"charge_before": 0, "captures": "hole", "zero_phonon_line_eV": 0.88, "relaxation_energy_eV": 0.21, "mean_phonon_energy_meV": 27, "huang_rhys_factor": 7.5, "classical_barrier_to_nonradiative_capture_eV": 0.55, "emission_peak_if_radiative_eV": 0.67, "emission_width_at_300_K_eV": 0.25}}, "ground_state": {"method": "r²SCAN+rVV10", "program": "our DFT code", "energy_above_hull_meV_per_atom": 0, "magnetic_order": "none"}, "notes_on_the_results": {"notes": ["VASP then relaxed the perfect cell and four of the defect's structures in DD-RSH-CAM, on the same lattice but without dispersion forces. The perfect cell's atoms moved by up to 0.02 Å, which gained 0.23 eV, and the defect's structures were given the same moves beforehand. The valence-band top is the perfect cell's highest level, moved by r²SCAN's step from its k-point to the true top. The gap of 1.47 eV is DD-RSH-CAM's by our DFT code on r²SCAN's structure, less the 0.01 eV by which relaxing narrowed it at the cell's k-point. DD-RSH-CAM's share of exact exchange falls from 100% at short range to 8% at long range, which is the inverse of the crystal's electronic permittivity, and is half way between at 0.3 Å. Where a band edge is made of d levels whose shell isn't full, DD-RSH-CAM's gap can be far too wide: by 1 to 3 eV in the monoxides from MnO to NiO (Liu et al., 2020, J. Phys.: Condens. Matter 32, 015502). In our tests it is 0.7 eV too wide in TiO₂, whose shell is empty, and in LiCoO₂, whose cobalt has no moment, it is 6.5 eV where HSE06 gives 4.2.", "With r²SCAN+rVV10, VASP also relaxed the states that are stable or nearly so in a larger supercell, of 114 atoms whose images lie 13.8 Å apart, and corrected them likewise. That changed their energies by −0.05 eV at +1, −0.02 eV at 0 and −0.05 eV at −1. DD-RSH-CAM wasn't run in that cell, and its energies at those charges are given the same changes.", "As the Fermi level rises through the gap, the defect's charge goes from +1 to 0, then −1. (+1/0) lies 0.88 eV above the valence-band top and 0.60 eV below the conduction-band bottom. (0/−1) lies 1.41 eV above the valence-band top and 0.06 eV below the conduction-band bottom.", "Counting from the valence-band top, the study from r²SCAN+rVV10's energies, in HSE06's gap of 1.5 eV, has (+1/0) at 0.99 eV; (0/−1) at 1.39 eV. That puts (+1/0) 0.48 eV and (0/−1) 0.09 eV below HSE06's conduction-band bottom.", "At a charge of +1, it has 3 Mo at 2.55 Å, where S had 3 Mo at 2.39 Å. At a charge of 0, with one unpaired electron and 57% of the atoms' spin on one Mo, it has 3 Mo at 2.58 to 2.78 Å and 2 S at 3.14 Å, where S had 3 Mo at 2.39 Å and 2 S at 3.17 Å, and lies 0.3 Å off the site. At a charge of −1, with two unpaired electrons and 77% of the atoms' spin on three Mo, it has 3 Mo at 2.65 to 2.74 Å and 5 S at 3.18 to 3.23 Å, where S had 3 Mo at 2.39 Å and 5 S at 3.17 Å, and lies 0.3 Å off the site.", "The defect's own relaxation in DD-RSH-CAM gained 0.00 eV at +1, 0.02 eV at 0 and 0.03 eV at −1.", "At a charge of 0 the defect can capture a hole from the valence-band top, which frees 0.88 eV. The atoms then move, by 1.8 amu^½ Å in mass-weighted distance, and give 0.21 eV to phonons, so the emission peaks at 0.67 eV. By the forces that set off that motion, the phonons' mean energy is 27 meV, and so the Huang–Rhys factor is 7.5. That makes the band 0.18 eV wide at half its height in the cold, and 0.25 eV at 300 K. The two states' parabolas cross 0.55 eV up, which is the classical barrier to capture without light. Any error in DD-RSH-CAM's gap passes into these energies. Stiff modes rule the phonons' mean energy, so the Huang–Rhys factor is a lower bound. This hybrid's light wasn't checked against measurement.", "The level (0/−1) lies so near the conduction-band bottom that the charge −1 may not be stable.", "The functionals r²SCAN+rVV10, HSE06 and DD-RSH-CAM agree that this defect can turn positive (a donor level), but not on whether it can also turn negative (an acceptor level): in r²SCAN+rVV10 and DD-RSH-CAM it is stable at a charge of +1, 0 and −1; in HSE06 at +1 and 0. A level counts here however deep it is, and needn't dope the crystal. Of the levels that can be compared, (+1/0) differs most: r²SCAN+rVV10, HSE06 and DD-RSH-CAM put it 67%, 63% and 60% of the way up their gaps, and differ by 7% of the gap. These results aren't independent: each hybrid starts from r²SCAN+rVV10's structures and spins and tries no other charge, and r²SCAN+rVV10 takes HSE06's band edges.", "The remaining notes are on the crystal's structure and ground state.", "At its size, the gap in r²SCAN+rVV10 is typically 20 to 40% too narrow, by our tests, and can be under half the real one."]}, "run_times": {"this_property": ["Our DFT code, r²SCAN DFPT permittivity and Born charges with their ground state (6 atoms, 243 k-points, further k-points of its own for the field's response): 32 s on 4 vCPUs (Intel Xeon).", "Our DFT code, RPA@r²SCAN dielectric matrix at one q-point with its ground state (6 atoms, 9 k-points, 973 empty bands, 150 eV screening cutoff): 5 s on 16 vCPUs (AMD EPYC).", "Our DFT code, DD-RSH-CAM single point (6 atoms, 243 k-points): 16 s on 16 vCPUs (AMD EPYC).", "Our DFT code, DD-RSH-CAM's screened stand-in single point with band energies (6 atoms, 243 k-points, bands at 4 k-points): 43 s on 16 vCPUs (AMD EPYC).", "Our DFT code, r²SCAN single point, 2 runs (6 atoms): 4 s (98 k-points) and 9 s (432 k-points) on 4 vCPUs (Intel Xeon).", "Our DFT code, r²SCAN single point with band energies, 4 runs (6 atoms): from 7 s (98 k-points, bands at 8 k-points) to 11 s (98 k-points, bands at 79 k-points) on 4 vCPUs (Intel Xeon), summing to 34 s.", "Our DFT code, HSE06 single point with band energies (6 atoms, 243 k-points, bands at 4 k-points): 47 s on 16 vCPUs (Intel Xeon).", "Our DFT code, r²SCAN DFPT Γ-point phonons, permittivity and Born charges with their ground state (6 atoms, 243 k-points, further k-points of its own for the field's response): 12 s on 16 vCPUs (Intel Xeon).", "pydefect, finite-size charge corrections, 23 runs: 2 to 4 s each on 4 vCPUs (AMD EPYC), summing to 62 s.", "Its runs, timed or not, include those on the perfect crystal, and the semilocal search for the defect's structures."]}}